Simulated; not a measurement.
{"formula": "NaCePdSe3", "space_group": "P2_1/m", "property": "plasma frequency and Fermi velocity", "method": {"name": "r²SCAN+rVV10", "program": "The DFT code and BoltzTraP2 26.3.1", "known_error": "In our tests on 28 metals, its plasma frequencies missed the measured ones by 13% in the median and were mostly too high, most of all in the magnets Fe and FeSn, at 1.7 and 2.6 times the measured."}, "notes": ["BoltzTraP2 interpolated the bands from 496 irreducible k-points. The sums over the Fermi surface are at 300 K, without spin–orbit coupling. The plasma frequency is Drude's, unscreened. All electrons are taken to have one mean free path λ, which isn't calculated. Correlations that make electrons heavier are left out.", "Where Ce's 4f states lie at the Fermi level, their correlation can make the real velocity and plasma frequency far lower.", "The remaining notes are on the crystal's structure and ground state.", "r²SCAN leaves the 4f electron of trivalent Ce at the Fermi level, which can make an insulator a metal. A partly filled 4f shell has several states in r²SCAN, and a calculation can end in one that is up to 0.1 eV per atom above the lowest."], "caution": "Some of these results are doubtful; see the notes after them.", "values": {"plasma_frequency_eV": 1.53, "rms_fermi_velocity_1e5_m_per_s": 2.76, "resistivity_times_mean_free_path_1e-16_ohm_m2": 62.5, "lowest_plasma_frequency_eV": 0.38, "highest_plasma_frequency_eV": 2.59, "resistivity_times_mean_free_path_along_best_axis_1e-16_ohm_m2": 22.9, "resistivity_times_mean_free_path_along_worst_axis_1e-16_ohm_m2": 604}, "structure": {"cell": {"a": 8.134, "b": 4.189, "c": 9.098, "beta": 102.3}, "sites": [["Na", "2e", 0.1878, 0.25, 0.2246], ["Ce", "2e", 0.686, 0.25, 0.1669], ["Pd", "2e", 0.0976, 0.25, 0.5675], ["Se", "2e", 0.0912, 0.25, 0.861], ["Se", "2e", 0.5637, 0.25, 0.8388], ["Se", "2e", 0.7688, 0.25, 0.4873]], "relaxed_in": "r²SCAN+rVV10", "starting_structure": "a calculated one from the Alexandria database"}, "ground_state": {"method": "r²SCAN+rVV10", "program": "dft", "energy_above_hull_meV_per_atom": 130, "magnetic_order": "none"}, "notes_on_the_results": {"notes": ["The plasma frequency is 2.59 eV along b, 0.43 at 2° from c and 0.38 at 2° from the normal to the bc plane, with a root mean square of 1.53. On their own k-mesh, these sums have 0.30 states per eV and atom at the Fermi level.", "The resistivity times λ is 22.9 × 10⁻¹⁶ Ω m² along b, 370 at 3° from c and 604 at 3° from the normal to the bc plane, with a harmonic mean of 62.5.", "Its free electrons move almost only along one direction. Such a metal often opens a gap by a Peierls distortion, which needs a larger cell or less symmetry than the relaxation allows."]}, "run_times": {"this_property": ["r²SCAN+rVV10 single point with band energies, 5 runs (12 atoms, 150 k-points): from 17 s (bands at 320 k-points) to 44 s (bands at 496 k-points) on 16 vCPUs, summing to 2.5 min.", "BoltzTraP2, band interpolation and Boltzmann transport, 3 runs (12 atoms, 11 bands): from 3 s (72 irreducible k-points) to 4 s (496 irreducible k-points) on 4 vCPUs (AMD EPYC), summing to 10 s.", "Together these used 41 vCPU-minutes."]}}